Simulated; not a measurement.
{"material": "amorphous Al₀.₈Sc₀.₂O₁.₅ on InP", "family": "amorphous insulators on silicon, germanium and other cubic channels", "design": {"channel": "InP", "host": "Al", "guest": "Sc", "share": 0.2, "nitrogen": 0}, "what": "band alignment of amorphous Al₀.₈Sc₀.₂O₁.₅ and InP(001), as the mean of 10 stacks", "method": "A stack is periodic, with two abrupt interfaces on InP(001), and has no native oxide, interlayer or hydrogen. No fixed charge is added. Both of the channel's faces end in In. The insulator has just enough extra anions to take the electrons of the faces' cut bonds. The insulator was melted and quenched between the faces by the learned potential PET-MAD, with every mass set to 25 u, under restraints that keep the channel whole, its back bonds free of anions, the anions apart and the film unpolarised. Then r²SCAN relaxed it for up to about eight steps at one k-point, with the channel's inner planes held, and lined up the two sides by the potentials at their atoms. The insulator's edges are medians over 6 cells of the glass alone, which PET-MAD quenched and r²SCAN relaxed. They are from PBE0 with 1/ε∞ of exact exchange, in one snapshot of PET-MAD's zero-point and 300 K vibrations. The channel's edges are HSE06's at r²SCAN's lattice, with the valence edge raised as spin–orbit coupling raises r²SCAN's. The code is our DFT code, but for the channel's lattice and spin–orbit shift and the glass's ε∞, which are VASP's. VASP is version 6.6.1, in our patched build r9 for the channel, and our patched build r10 for the permittivity. Stacks and cells of the glass are tested by their structures, with limits of our own, and those that fail are left out of the means. A stack fails if no chain of bonds leads through its insulator, if it holds a molecule of N₂, or if it partly crystallised. A cell of the glass fails for either of the last two reasons, and also counts as partly crystallised if neighbouring cations' bond-order vectors q₆ overlap by over 0.5 on average. One with a bond between two anions is also run in r²SCAN on 2×2×2 k-points, and fails unless it has a gap of at least 0.5 eV there. Any that fail several tests are counted under only one. The method's own check against measurements was made without these tests. PET-MAD gives forces in two ways, as the gradient of its energy and by a quicker direct prediction, which needn't agree with it. The glass alone was quenched with the gradient. The stacks, and the glasses in the method's own check against measurements, were quenched with the direct forces. On average, the middles of the stacks' films are 91% as dense as the glass. The optical permittivity is from r²SCAN in VASP.", "check_against_measurements": {"summary": "This method failed its check, against internal photoemission from one group on 12 channels and photoemission from seven groups on silicon. Between channels, a change in the insulator's conduction edge over the channel's valence edge was 0.68 eV off (root mean square), where 0.5 was allowed and predicting no change gives 0.70. A change of insulator was 0.69 eV off for electrons, against 0.64, and 0.87 for holes, against 0.92. Without silica, both were about twice as far off as predicting no change. Against internal photoemission, the conduction edges of insulators other than silica lay 0.5 eV too low on silicon, on average, and 0.5 eV too high on germanium. Barriers for holes were 0.7 eV too high on average, and Al₂O₃'s and HfO₂'s on silicon 0.9 to 2.3 eV too high. Nine of the alloy channels weren't compared, SiGe among them. The channel's gap, which the barrier for electrons subtracts, is unchecked, as are the density, the permittivity and the bonds.", "properties": {}}, "caveats": ["The potential feels no long-range field, and it sets where the ions near the interface end up, and so the interface's dipole. Melting eight pairs again in r²SCAN moved their mean barriers by up to 0.7 eV, and the standard errors leave that out.", "A stack has a gap if r²SCAN gives it over 0.3 eV at its one k-point. The others are averaged in, and the mean is unsound if they are the majority.", "By our own rule, a cell is partly crystallised if its cations' strongest Bragg peak is over half a perfect crystal's. Glassy ones have 0.15 to 0.4 of it, and some lie between.", "The hybrid's gaps of these glasses can miss those of real films by about 2 eV either way. Silica's is 9.9 eV against a measured 8.9 (Afanas'ev and Stesmans, 2000)."], "against_photoemission": "This very pair wasn't compared. In the check's Al₂O₃ on InP, the insulator's conduction edge over the channel's valence edge is within 0.1 eV of one group's measured value, and the barrier for holes is 1.08 eV above what follows from that group's gap of the insulator. This design may miss by another amount.", "percent_of_stacks_with_a_gap": 100.0, "channel_gap_ev": 1.329, "values": {"electron_barrier_ev": 2.941, "hole_barrier_ev": 2.624, "insulator_gap_ev": 6.894, "density_g_cm3": 3.161, "optical_permittivity": 3.013}, "standard_errors_of_sampling": {"electron_barrier_ev": 0.098, "hole_barrier_ev": 0.115, "insulator_gap_ev": 0.081, "density_g_cm3": 0.025, "optical_permittivity": 0.022}, "standard_deviation_between_stacks_ev": 0.265, "with_the_glass_edges_from": {"r2scan": {"electron_barrier_ev": 2.235, "hole_barrier_ev": 1.09}, "hse06": {"electron_barrier_ev": 2.456, "hole_barrier_ev": 1.913}, "dielectric_dependent_pbe0_at_rest": {"electron_barrier_ev": 3.077, "hole_barrier_ev": 2.848}}, "tests_of_the_structures": {"stacks": {"calculated": 10, "passed": 10}, "cells_of_the_glass": {"calculated": 6, "passed": 6}}, "definitions": "The barrier for holes is the channel's valence edge less the insulator's, and that for electrons is the insulator's conduction edge less the channel's. By our own rule, the glass's valence edge passes over one filled level for every 20 anions, which in oxides usually puts it 0.2 to 0.7 eV under the highest, and with nitrogen can put it further. Its conduction edge passes over up to as many empty levels that are spread over fewer than ten atoms.", "run_times": ["r²SCAN and HSE06 on the channel's crystal in our DFT code (8 atoms): 28 s on 16 vCPUs (AMD EPYC).", "melt and quench of the insulator on the channel with PET-MAD, 10 runs (265 atoms): 677 to 1,438 s each on 16 vCPUs (AMD EPYC, Intel Xeon).", "r²SCAN relaxation of the stack in our DFT code, 10 runs (265 atoms): 158 to 316 s each on 16 vCPUs (AMD EPYC).", "melt, quench and vibrations of the glass with PET-MAD, on its energy's gradient, 6 runs (125 atoms): 2,497 to 2,616 s each on 4 vCPUs (Intel Xeon).", "r²SCAN relaxation of the glass in our DFT code, 6 runs (125 atoms): 159 to 371 s each on 16 vCPUs (Intel Xeon).", "levels of the glass in our DFT code, once with HSE06 and twice with dielectric-dependent PBE0, 6 runs (125 atoms): 276 to 1,041 s each on 16 vCPUs (Intel Xeon)."]}